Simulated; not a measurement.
{"material": "amorphous MgSiO₃ on 4H-SiC", "family": "amorphous insulators on GaN and silicon carbide", "design": {"channel": "4H-SiC", "host": "Si", "guest": "Mg", "share": 0.5, "nitrogen": 0}, "what": "one periodic stack of amorphous MgSiO₃ and 4H-SiC(0001), with two interfaces", "formula": "Mg23C120H24O81Si143", "method": "Quenched from the melt with the learned potential PET-MAD, and partly relaxed in r²SCAN with the channel's inner planes held. The barriers use this stack's line-up, HSE06 edges for the channel, and dielectric-dependent PBE0 edges for the vibrating glass. The channel is two mirrored halves, whose backs are capped with hydrogen and face each other across a gap.", "check_against_measurements": {"summary": "Barriers for holes were compared with 18 photoemission values from three groups, mostly of simple oxides on GaN. A change of insulator within one group's values was 0.63 eV off, against 1.03 eV for predicting no change, but among the metal oxides alone it was hardly better than predicting no change. Barriers for electrons failed the same check (1.6 eV off, no better than no change), and oxynitrides, the interface's own dipole and the other properties are unchecked.", "properties": {"barrier for holes": {"bar": "missed, with an error in a change of 0.63 eV, where 0.5 was allowed and predicting no change gives 1.03", "least_change_taken_as_resolved": "0.65 eV"}}, "failed": {"barrier for electrons": "an error in a change of 1.63 eV, against a bar of 0.50 and 1.60 for predicting no change"}}, "caveats": ["The hybrid's gaps of these glasses can miss those of real films by about 2 eV either way. Silica's is 9.9 eV against a measured 8.9 (Afanas'ev and Stesmans, 2000), and MgO's barriers on GaN are 2.3 eV for holes and 0.1 for electrons, against a measured 1.2 and 2.8 (Supardan and colleagues, 2019)."], "caution": "Some of these results are doubtful; see the notes after them.", "against_photoemission": "This very pair wasn't compared. In the check's SiO₂ on 4H-SiC, the insulator's conduction edge over the channel's valence edge is 0.13 eV above one group's measured value, and the barrier for holes is 0.88 eV above one group's measured value. This design may miss by another amount.", "quench_ps": 14.1, "barriers_ev": {"electrons": 1.219, "holes": 3.504}, "r2scan_gap_at_one_k_point_ev": 3.137, "largest_force_left_ev_angstrom": 0.098, "structure_from_learned_potential": {"lattice_angstrom": [[9.228, 5.328, 0.0], [-9.228, 5.328, 0.0], [0.0, 0.0, 46.298]], "sites_fractional": [["Si", 0.9981, 0.5037, 0.5923], ["Si", 0.1667, 0.8347, 0.5939], ["Si", 0.0022, 0.0041, 0.5919], ["Si", 0.1705, 0.3376, 0.5929], ["Si", 0.3364, 0.6626, 0.5927], ["Si", 0.3286, 0.1649, 0.5909], ["Si", 0.4972, 0.5011, 0.5915], ["Si", 0.6746, 0.8388, 0.5946], ["Si", 0.4961, 0.9993, 0.5917], ["Si", 0.6654, 0.3385, 0.5914], ["Si", 0.8338, 0.6701, 0.5887], ["Si", 0.8329, 0.1726, 0.5935], ["C", 0.1685, 0.6672, 0.5798], ["C", 0.3317, 0.9989, 0.5778], ["C", 0.164, 0.1693, 0.5779], ["C", 0.3331, 0.4989, 0.5769], ["C", 0.5039, 0.8342, 0.5801], ["C", 0.4996, 0.3351, 0.5783], ["C", 0.6651, 0.6702, 0.5787], ["C", 0.8342, 0.0055, 0.5795], ["C", 0.6658, 0.1699, 0.5795], ["C", 0.8325, 0.5008, 0.5769], ["C", 0.0015, 0.8373, 0.578], ["C", 0.0007, 0.3364, 0.58], ["Si", 0.1671, 0.6668, 0.5384], ["Si", 0.3327, 0.9992, 0.5376], ["Si", 0.1659, 0.1672, 0.5375], ["Si", 0.333, 0.4994, 0.5372], ["Si", 0.5009, 0.8331, 0.5384], ["Si", 0.5001, 0.3337, 0.5375], ["Si", 0.6656, 0.6677, 0.5376], ["Si", 0.8332, 0.001, 0.5381], ["Si", 0.6665, 0.1674, 0.5379], ["Si", 0.8332, 0.4997, 0.5368], ["Si", 0.0011, 0.8347, 0.5375], ["Si", 0.0004, 0.3338, 0.5382], ["C", 0.1667, 0.5, 0.524], ["C", 0.3333, 0.8333, 0.524], ["C", 0.1667, 1.0, 0.524], ["C", 0.3333, 0.3333, 0.524], ["C", 0.5, 0.6667, 0.524], ["C", 0.5, 0.1667, 0.524], ["C", 0.6667, 0.5, 0.524], ["C", 0.8333, 0.8333, 0.524], ["C", 0.6667, 1.0, 0.524], ["C", 0.8333, 0.3333, 0.524], ["C", 0.0, 0.6667, 0.524], ["C", 0.0, 0.1667, 0.524], ["Si", 0.1667, 0.5, 0.4831], ["Si", 0.3333, 0.8333, 0.4831], ["Si", 0.1667, 1.0, 0.4831], ["Si", 0.3333, 0.3333, 0.4831], ["Si", 0.5, 0.6667, 0.4831], ["Si", 0.5, 0.1667, 0.4831], ["Si", 0.6667, 0.5, 0.4831], ["Si", 0.8333, 0.8333, 0.4831], ["Si", 0.6667, 1.0, 0.4831], ["Si", 0.8333, 0.3333, 0.4831], ["Si", 0.0, 0.6667, 0.4831], ["Si", 0.0, 0.1667, 0.4831], ["C", 0.1667, 0.6667, 0.4695], ["C", 0.3333, 0.0, 0.4695], ["C", 0.1667, 0.1667, 0.4695], ["C", 0.3333, 0.5, 0.4695], ["C", 0.5, 0.8333, 0.4695], ["C", 0.5, 0.3333, 0.4695], ["C", 0.6667, 0.6667, 0.4695], ["C", 0.8333, 0.0, 0.4695], ["C", 0.6667, 0.1667, 0.4695], ["C", 0.8333, 0.5, 0.4695], ["C", 0.0, 0.8333, 0.4695], ["C", 0.0, 0.3333, 0.4695], ["Si", 0.1667, 0.6667, 0.4287], ["Si", 0.3333, 0.0, 0.4287], ["Si", 0.1667, 0.1667, 0.4287], ["Si", 0.3333, 0.5, 0.4287], ["Si", 0.5, 0.8333, 0.4287], ["Si", 0.5, 0.3333, 0.4287], ["Si", 0.6667, 0.6667, 0.4287], ["Si", 0.8333, 0.0, 0.4287], ["Si", 0.6667, 0.1667, 0.4287], ["Si", 0.8333, 0.5, 0.4287], ["Si", 0.0, 0.8333, 0.4287], ["Si", 0.0, 0.3333, 0.4287], ["C", 1.0, 0.5, 0.4153], ["C", 0.1667, 0.8333, 0.4153], ["C", 0.0, 0.0, 0.4153], ["C", 0.1667, 0.3333, 0.4153], ["C", 0.3333, 0.6667, 0.4153], ["C", 0.3333, 0.1667, 0.4153], ["C", 0.5, 0.5, 0.4153], ["C", 0.6667, 0.8333, 0.4153], ["C", 0.5, 1.0, 0.4153], ["C", 0.6667, 0.3333, 0.4153], ["C", 0.8333, 0.6667, 0.4153], ["C", 0.8333, 0.1667, 0.4153], ["Si", 1.0, 0.5, 0.3744], ["Si", 0.1667, 0.8333, 0.3744], ["Si", 0.0, 0.0, 0.3744], ["Si", 0.1667, 0.3333, 0.3744], ["Si", 0.3333, 0.6667, 0.3744], ["Si", 0.3333, 0.1667, 0.3744], ["Si", 0.5, 0.5, 0.3744], ["Si", 0.6667, 0.8333, 0.3744], ["Si", 0.5, 1.0, 0.3744], ["Si", 0.6667, 0.3333, 0.3744], ["Si", 0.8333, 0.6667, 0.3744], ["Si", 0.8333, 0.1667, 0.3744], ["C", 0.1667, 0.6667, 0.3608], ["C", 0.3333, 0.0, 0.3608], ["C", 0.1667, 0.1667, 0.3608], ["C", 0.3333, 0.5, 0.3608], ["C", 0.5, 0.8333, 0.3608], ["C", 0.5, 0.3333, 0.3608], ["C", 0.6667, 0.6667, 0.3608], ["C", 0.8333, 0.0, 0.3608], ["C", 0.6667, 0.1667, 0.3608], ["C", 0.8333, 0.5, 0.3608], ["C", 0.0, 0.8333, 0.3608], ["C", 0.0, 0.3333, 0.3608], ["H", 0.1667, 0.6667, 0.3376], ["H", 0.3333, 0.0, 0.3376], ["H", 0.1667, 0.1667, 0.3376], ["H", 0.3333, 0.5, 0.3376], ["H", 0.5, 0.8333, 0.3376], ["H", 0.5, 0.3333, 0.3376], ["H", 0.6667, 0.6667, 0.3376], ["H", 0.8333, 0.0, 0.3376], ["H", 0.6667, 0.1667, 0.3376], ["H", 0.8333, 0.5, 0.3376], ["H", 0.0, 0.8333, 0.3376], ["H", 0.0, 0.3333, 0.3376], ["Si", 0.0024, 0.5016, 0.0003], ["Si", 0.1668, 0.831, 0.0001], ["Si", 0.0038, 0.0013, 0.0006], ["Si", 0.1644, 0.3325, 0.9989], ["Si", 0.3338, 0.6679, 0.9998], ["Si", 0.3356, 0.169, 0.0005], ["Si", 0.5035, 0.5054, 0.9976], ["Si", 0.6706, 0.8319, 0.0001], ["Si", 0.5015, 0.0033, 0.0011], ["Si", 0.6676, 0.3386, 0.0002], ["Si", 0.8365, 0.6703, 0.9998], ["Si", 0.8277, 0.1617, 0.0002], ["C", 0.1679, 0.666, 0.0142], ["C", 0.3333, 0.9994, 0.0133], ["C", 0.1687, 0.1696, 0.0137], ["C", 0.3331, 0.5005, 0.0119], ["C", 0.5016, 0.8344, 0.0127], ["C", 0.5007, 0.3372, 0.0134], ["C", 0.668, 0.6665, 0.0141], ["C", 0.8349, 0.0009, 0.0136], ["C", 0.6672, 0.1691, 0.0139], ["C", 0.837, 0.5024, 0.0133], ["C", 0.0034, 0.835, 0.0139], ["C", 0.9965, 0.3311, 0.0123], ["Si", 0.1667, 0.6664, 0.0547], ["Si", 0.3331, 0.9997, 0.0544], ["Si", 0.1673, 0.1676, 0.0543], ["Si", 0.3336, 0.4999, 0.0536], ["Si", 0.5, 0.8331, 0.0542], ["Si", 0.5001, 0.3347, 0.0541], ["Si", 0.6666, 0.6662, 0.0543], ["Si", 0.8336, 0.0001, 0.0544], ["Si", 0.6669, 0.1672, 0.0547], ["Si", 0.834, 0.5006, 0.0542], ["Si", 0.0005, 0.8335, 0.0544], ["Si", 0.9991, 0.3327, 0.0541], ["C", 0.1667, 0.5, 0.0679], ["C", 0.3333, 0.8333, 0.0679], ["C", 0.1667, 1.0, 0.0679], ["C", 0.3333, 0.3333, 0.0679], ["C", 0.5, 0.6667, 0.0679], ["C", 0.5, 0.1667, 0.0679], ["C", 0.6667, 0.5, 0.0679], ["C", 0.8333, 0.8333, 0.0679], ["C", 0.6667, 1.0, 0.0679], ["C", 0.8333, 0.3333, 0.0679], ["C", 0.0, 0.6667, 0.0679], ["C", 0.0, 0.1667, 0.0679], ["Si", 0.1667, 0.5, 0.1088], ["Si", 0.3333, 0.8333, 0.1088], ["Si", 0.1667, 1.0, 0.1088], ["Si", 0.3333, 0.3333, 0.1088], ["Si", 0.5, 0.6667, 0.1088], ["Si", 0.5, 0.1667, 0.1088], ["Si", 0.6667, 0.5, 0.1088], ["Si", 0.8333, 0.8333, 0.1088], ["Si", 0.6667, 1.0, 0.1088], ["Si", 0.8333, 0.3333, 0.1088], ["Si", 0.0, 0.6667, 0.1088], ["Si", 0.0, 0.1667, 0.1088], ["C", 0.1667, 0.6667, 0.1224], ["C", 0.3333, 0.0, 0.1224], ["C", 0.1667, 0.1667, 0.1224], ["C", 0.3333, 0.5, 0.1224], ["C", 0.5, 0.8333, 0.1224], ["C", 0.5, 0.3333, 0.1224], ["C", 0.6667, 0.6667, 0.1224], ["C", 0.8333, 0.0, 0.1224], ["C", 0.6667, 0.1667, 0.1224], ["C", 0.8333, 0.5, 0.1224], ["C", 0.0, 0.8333, 0.1224], ["C", 0.0, 0.3333, 0.1224], ["Si", 0.1667, 0.6667, 0.1632], ["Si", 0.3333, 0.0, 0.1632], ["Si", 0.1667, 0.1667, 0.1632], ["Si", 0.3333, 0.5, 0.1632], ["Si", 0.5, 0.8333, 0.1632], ["Si", 0.5, 0.3333, 0.1632], ["Si", 0.6667, 0.6667, 0.1632], ["Si", 0.8333, 0.0, 0.1632], ["Si", 0.6667, 0.1667, 0.1632], ["Si", 0.8333, 0.5, 0.1632], ["Si", 0.0, 0.8333, 0.1632], ["Si", 0.0, 0.3333, 0.1632], ["C", 1.0, 0.5, 0.1766], ["C", 0.1667, 0.8333, 0.1766], ["C", 0.0, 0.0, 0.1766], ["C", 0.1667, 0.3333, 0.1766], ["C", 0.3333, 0.6667, 0.1766], ["C", 0.3333, 0.1667, 0.1766], ["C", 0.5, 0.5, 0.1766], ["C", 0.6667, 0.8333, 0.1766], ["C", 0.5, 1.0, 0.1766], ["C", 0.6667, 0.3333, 0.1766], ["C", 0.8333, 0.6667, 0.1766], ["C", 0.8333, 0.1667, 0.1766], ["Si", 1.0, 0.5, 0.2175], ["Si", 0.1667, 0.8333, 0.2175], ["Si", 0.0, 0.0, 0.2175], ["Si", 0.1667, 0.3333, 0.2175], ["Si", 0.3333, 0.6667, 0.2175], ["Si", 0.3333, 0.1667, 0.2175], ["Si", 0.5, 0.5, 0.2175], ["Si", 0.6667, 0.8333, 0.2175], ["Si", 0.5, 1.0, 0.2175], ["Si", 0.6667, 0.3333, 0.2175], ["Si", 0.8333, 0.6667, 0.2175], ["Si", 0.8333, 0.1667, 0.2175], ["C", 0.1667, 0.6667, 0.2312], ["C", 0.3333, 0.0, 0.2312], ["C", 0.1667, 0.1667, 0.2312], ["C", 0.3333, 0.5, 0.2312], ["C", 0.5, 0.8333, 0.2312], ["C", 0.5, 0.3333, 0.2312], ["C", 0.6667, 0.6667, 0.2312], ["C", 0.8333, 0.0, 0.2312], ["C", 0.6667, 0.1667, 0.2312], ["C", 0.8333, 0.5, 0.2312], ["C", 0.0, 0.8333, 0.2312], ["C", 0.0, 0.3333, 0.2312], ["H", 0.1667, 0.6667, 0.2543], ["H", 0.3333, 0.0, 0.2543], ["H", 0.1667, 0.1667, 0.2543], ["H", 0.3333, 0.5, 0.2543], ["H", 0.5, 0.8333, 0.2543], ["H", 0.5, 0.3333, 0.2543], ["H", 0.6667, 0.6667, 0.2543], ["H", 0.8333, 0.0, 0.2543], ["H", 0.6667, 0.1667, 0.2543], ["H", 0.8333, 0.5, 0.2543], ["H", 0.0, 0.8333, 0.2543], ["H", 0.0, 0.3333, 0.2543], ["Si", 0.8292, 0.5215, 0.6388], ["O", 0.9699, 0.3537, 0.7382], ["Si", 0.1726, 0.6677, 0.9494], ["O", 0.4304, 0.2577, 0.7131], ["Si", 0.3842, 0.7069, 0.6919], ["O", 0.918, 0.5552, 0.7185], ["O", 0.6042, 0.4035, 0.8253], ["O", 0.1738, 0.8241, 0.8406], ["O", 0.1668, 0.6573, 0.9156], ["O", 0.39, 0.3854, 0.866], ["O", 0.7244, 0.6898, 0.9171], ["O", 0.9974, 0.0041, 0.6276], ["Mg", 0.1098, 0.8187, 0.8013], ["O", 0.1716, 0.2995, 0.8205], ["O", 0.8855, 0.2983, 0.6866], ["Si", 0.6522, 0.0652, 0.9429], ["Si", 0.9052, 0.6892, 0.6968], ["Mg", 0.5165, 0.6336, 0.7856], ["O", 0.3092, 0.5536, 0.6757], ["Mg", 0.5441, 0.6952, 0.9354], ["O", 0.4978, 0.9974, 0.6266], ["O", 0.5825, 0.0271, 0.7771], ["O", 0.595, 0.9162, 0.9244], ["O", 0.2824, 0.4992, 0.776], ["O", 0.6145, 0.763, 0.7514], ["Mg", 0.8531, 0.8543, 0.9432], ["O", 0.8295, 0.1858, 0.6293], ["Mg", 0.1634, 0.7541, 0.8805], ["O", 0.8238, 0.3492, 0.7952], ["O", 0.4942, 0.3189, 0.9113], ["O", 0.867, 0.6282, 0.815], ["O", 0.9838, 0.0882, 0.8578], ["Mg", 0.5005, 0.2023, 0.942], ["Mg", 0.9743, 0.1841, 0.7148], ["O", 0.1677, 0.8048, 0.9647], ["O", 0.0997, 0.5041, 0.8165], ["Si", 0.7546, 0.5201, 0.8395], ["O", 0.4713, 0.5148, 0.7221], ["O", 0.664, 0.3456, 0.9655], ["O", 0.1966, 0.3074, 0.7182], ["Mg", 0.8302, 0.9289, 0.7725], ["O", 0.7129, 0.8539, 0.6306], ["O", 0.2033, 0.1891, 0.907], ["O", 0.3155, 0.1628, 0.6246], ["Mg", 0.3616, 0.9852, 0.8485], ["O", 0.9173, 0.261, 0.8395], ["O", 0.9106, 0.8309, 0.6707], ["Si", 0.8674, 0.3864, 0.7162], ["O", 0.3798, 0.073, 0.6695], ["O", 0.9186, 0.2456, 0.9007], ["O", 0.7653, 0.6889, 0.7142], ["Mg", 0.0807, 0.0044, 0.8843], ["O", 0.1435, 0.3182, 0.9636], ["Mg", 0.8178, 0.1864, 0.7717], ["O", 0.6806, 0.835, 0.9654], ["O", 0.0105, 0.0029, 0.9656], ["Si", 0.8021, 0.1601, 0.6635], ["O", 0.3505, 0.6369, 0.6268], ["Si", 0.469, 0.9958, 0.6607], ["Si", 0.9992, 0.1777, 0.8274], ["Mg", 0.7867, 0.329, 0.8937], ["O", 0.0307, 0.5118, 0.9635], ["O", 0.9462, 0.8195, 0.7767], ["O", 0.827, 0.5529, 0.6722], ["O", 0.3161, 0.1226, 0.8676], ["Si", 0.2377, 0.4735, 0.8097], ["O", 0.49, 0.2029, 0.7638], ["Mg", 0.6527, 0.3698, 0.7846], ["O", 0.5108, 0.717, 0.8896], ["O", 0.8155, 0.5113, 0.908], ["O", 0.4808, 0.4927, 0.6272], ["O", 0.6759, 0.3671, 0.6287], ["Mg", 0.599, 0.941, 0.7376], ["O", 0.8703, 0.0552, 0.6725], ["Mg", 0.1732, 0.1662, 0.9472], ["Si", 0.3591, 0.3606, 0.7059], ["Si", 0.3578, 0.2628, 0.8902], ["O", 0.3342, 0.1638, 0.9654], ["O", 0.3827, 0.8343, 0.674], ["O", 0.7114, 0.765, 0.8043], ["Si", 0.6129, 0.679, 0.7216], ["O", 0.4604, 0.0183, 0.7241], ["O", 0.1895, 0.3586, 0.6284], ["Mg", 0.2471, 0.8458, 0.7277], ["O", 0.6355, 0.0852, 0.6734], ["Mg", 0.5032, 0.5895, 0.8599], ["O", 0.3948, 0.5773, 0.8242], ["O", 0.5588, 0.7667, 0.6992], ["Mg", 0.9886, 0.3197, 0.9413], ["O", 0.295, 0.6849, 0.7221], ["O", 0.6949, 0.287, 0.7262], ["O", 0.8166, 0.0532, 0.7413], ["Mg", 0.4583, 0.273, 0.6511], ["O", 0.963, 0.5011, 0.6275], ["O", 0.6516, 0.1784, 0.9204], ["Si", 0.9259, 0.3985, 0.8235], ["O", 0.6732, 0.5516, 0.7728], ["O", 0.9115, 0.9939, 0.9087], ["Mg", 0.6825, 0.5104, 0.9423], ["Mg", 0.3982, 0.2633, 0.8338], ["O", 0.85, 0.4445, 0.8506], ["O", 0.8272, 0.6565, 0.6236], ["Mg", 0.1572, 0.9301, 0.6618], ["Si", 0.3368, 0.4879, 0.6448], ["O", 0.0822, 0.8089, 0.7009], ["Si", 0.5514, 0.8847, 0.8893], ["O", 0.808, 0.1508, 0.9625], ["O", 0.281, 0.9098, 0.7724], ["O", 0.5172, 0.0264, 0.9653], ["Si", 0.7967, 0.6895, 0.7903], ["O", 0.7086, 0.0046, 0.8743], ["O", 0.5154, 0.524, 0.9625], ["O", 0.3681, 0.3692, 0.6709], ["O", 0.4264, 0.1037, 0.814], ["O", 0.9915, 0.7887, 0.8905], ["Si", 0.5169, 0.1884, 0.7286], ["Si", 0.8625, 0.9218, 0.6506], ["Si", 0.4402, 0.0448, 0.7823], ["O", 0.3205, 0.6713, 0.9634], ["O", 0.1609, 0.8326, 0.628], ["O", 0.4191, 0.9034, 0.8787], ["O", 0.8401, 0.6766, 0.9652], ["Si", 0.8763, 0.0873, 0.8866], ["Mg", 0.1947, 0.4794, 0.7383], ["O", 0.7279, 0.6103, 0.8645], ["Si", 0.8262, 0.6585, 0.8958], ["O", 0.9204, 0.1016, 0.798]]}, "structure_after_r2scan": {"lattice_angstrom": [[9.228, 5.328, 0.0], [-9.228, 5.328, 0.0], [0.0, 0.0, 46.298]], "sites_fractional": [["Si", 0.9981, 0.503, 0.5922], ["Si", 0.1674, 0.8338, 0.5932], ["Si", 0.0011, 0.001, 0.592], ["Si", 0.1693, 0.3369, 0.5925], ["Si", 0.3368, 0.6625, 0.5926], ["Si", 0.3294, 0.1652, 0.5904], ["Si", 0.4969, 0.5002, 0.5915], ["Si", 0.6741, 0.8378, 0.5943], ["Si", 0.4967, 0.9987, 0.5917], ["Si", 0.6669, 0.3383, 0.5911], ["Si", 0.8338, 0.669, 0.5887], ["Si", 0.8326, 0.1714, 0.5935], ["C", 0.1688, 0.6664, 0.5798], ["C", 0.3328, 0.9996, 0.5777], ["C", 0.1635, 0.1678, 0.5782], ["C", 0.3329, 0.4983, 0.5769], ["C", 0.5037, 0.8339, 0.58], ["C", 0.4998, 0.3346, 0.5784], ["C", 0.665, 0.6689, 0.5788], ["C", 0.835, 0.0049, 0.5797], ["C", 0.6659, 0.1689, 0.5795], ["C", 0.833, 0.5007, 0.5767], ["C", 0.0012, 0.836, 0.5778], ["C", 0.9999, 0.3355, 0.58], ["Si", 0.1671, 0.6665, 0.5383], ["Si", 0.333, 0.9994, 0.5375], ["Si", 0.1655, 0.1667, 0.5376], ["Si", 0.333, 0.4994, 0.5371], ["Si", 0.5009, 0.8329, 0.5383], ["Si", 0.5001, 0.3336, 0.5374], ["Si", 0.6654, 0.6673, 0.5377], ["Si", 0.8335, 0.001, 0.5382], ["Si", 0.6665, 0.1672, 0.5379], ["Si", 0.8333, 0.4996, 0.5368], ["Si", 0.0009, 0.8344, 0.5374], ["Si", 0.0002, 0.3337, 0.5382], ["C", 0.1667, 0.5, 0.524], ["C", 0.3333, 0.8333, 0.524], ["C", 0.1667, 1.0, 0.524], ["C", 0.3333, 0.3333, 0.524], ["C", 0.5, 0.6667, 0.524], ["C", 0.5, 0.1667, 0.524], ["C", 0.6667, 0.5, 0.524], ["C", 0.8333, 0.8333, 0.524], ["C", 0.6667, 1.0, 0.524], ["C", 0.8333, 0.3333, 0.524], ["C", 0.0, 0.6667, 0.524], ["C", 0.0, 0.1667, 0.524], ["Si", 0.1667, 0.5, 0.4831], ["Si", 0.3333, 0.8333, 0.4831], ["Si", 0.1667, 1.0, 0.4831], ["Si", 0.3333, 0.3333, 0.4831], ["Si", 0.5, 0.6667, 0.4831], ["Si", 0.5, 0.1667, 0.4831], ["Si", 0.6667, 0.5, 0.4831], ["Si", 0.8333, 0.8333, 0.4831], ["Si", 0.6667, 1.0, 0.4831], ["Si", 0.8333, 0.3333, 0.4831], ["Si", 0.0, 0.6667, 0.4831], ["Si", 0.0, 0.1667, 0.4831], ["C", 0.1667, 0.6667, 0.4695], ["C", 0.3333, 0.0, 0.4695], ["C", 0.1667, 0.1667, 0.4695], ["C", 0.3333, 0.5, 0.4695], ["C", 0.5, 0.8333, 0.4695], ["C", 0.5, 0.3333, 0.4695], ["C", 0.6667, 0.6667, 0.4695], ["C", 0.8333, 0.0, 0.4695], ["C", 0.6667, 0.1667, 0.4695], ["C", 0.8333, 0.5, 0.4695], ["C", 0.0, 0.8333, 0.4695], ["C", 0.0, 0.3333, 0.4695], ["Si", 0.1667, 0.6667, 0.4287], ["Si", 0.3333, 0.0, 0.4287], ["Si", 0.1667, 0.1667, 0.4287], ["Si", 0.3333, 0.5, 0.4287], ["Si", 0.5, 0.8333, 0.4287], ["Si", 0.5, 0.3333, 0.4287], ["Si", 0.6667, 0.6667, 0.4287], ["Si", 0.8333, 0.0, 0.4287], ["Si", 0.6667, 0.1667, 0.4287], ["Si", 0.8333, 0.5, 0.4287], ["Si", 0.0, 0.8333, 0.4287], ["Si", 0.0, 0.3333, 0.4287], ["C", 1.0, 0.5, 0.4153], ["C", 0.1667, 0.8333, 0.4153], ["C", 0.0, 0.0, 0.4153], ["C", 0.1667, 0.3333, 0.4153], ["C", 0.3333, 0.6667, 0.4153], ["C", 0.3333, 0.1667, 0.4153], ["C", 0.5, 0.5, 0.4153], ["C", 0.6667, 0.8333, 0.4153], ["C", 0.5, 1.0, 0.4153], ["C", 0.6667, 0.3333, 0.4153], ["C", 0.8333, 0.6667, 0.4153], ["C", 0.8333, 0.1667, 0.4153], ["Si", 1.0, 0.5, 0.3744], ["Si", 0.1667, 0.8333, 0.3744], ["Si", 0.0, 0.0, 0.3744], ["Si", 0.1667, 0.3333, 0.3744], ["Si", 0.3333, 0.6667, 0.3744], ["Si", 0.3333, 0.1667, 0.3744], ["Si", 0.5, 0.5, 0.3744], ["Si", 0.6667, 0.8333, 0.3744], ["Si", 0.5, 1.0, 0.3744], ["Si", 0.6667, 0.3333, 0.3744], ["Si", 0.8333, 0.6667, 0.3744], ["Si", 0.8333, 0.1667, 0.3744], ["C", 0.1667, 0.6667, 0.3608], ["C", 0.3333, 0.0, 0.3608], ["C", 0.1667, 0.1667, 0.3608], ["C", 0.3333, 0.5, 0.3608], ["C", 0.5, 0.8333, 0.3608], ["C", 0.5, 0.3333, 0.3608], ["C", 0.6667, 0.6667, 0.3608], ["C", 0.8333, 0.0, 0.3608], ["C", 0.6667, 0.1667, 0.3608], ["C", 0.8333, 0.5, 0.3608], ["C", 0.0, 0.8333, 0.3608], ["C", 0.0, 0.3333, 0.3608], ["H", 0.1667, 0.6667, 0.3376], ["H", 0.3333, 0.0, 0.3376], ["H", 0.1667, 0.1667, 0.3376], ["H", 0.3333, 0.5, 0.3376], ["H", 0.5, 0.8333, 0.3376], ["H", 0.5, 0.3333, 0.3376], ["H", 0.6667, 0.6667, 0.3376], ["H", 0.8333, 0.0, 0.3376], ["H", 0.6667, 0.1667, 0.3376], ["H", 0.8333, 0.5, 0.3376], ["H", 0.0, 0.8333, 0.3376], ["H", 0.0, 0.3333, 0.3376], ["Si", 0.0009, 0.4992, 0.0005], ["Si", 0.1655, 0.8286, 0.0], ["Si", 0.0022, 0.9986, 0.0004], ["Si", 0.1632, 0.3301, 0.9987], ["Si", 0.3323, 0.6654, 0.9999], ["Si", 0.3344, 0.1661, 0.0004], ["Si", 0.5021, 0.5024, 0.9979], ["Si", 0.6692, 0.8296, 0.0001], ["Si", 0.5003, 0.0004, 0.0013], ["Si", 0.6663, 0.3355, 0.0003], ["Si", 0.8352, 0.6677, 0.9999], ["Si", 0.8263, 0.1589, 0.0003], ["C", 0.1666, 0.664, 0.0142], ["C", 0.3322, 0.997, 0.0132], ["C", 0.1675, 0.1672, 0.0135], ["C", 0.3319, 0.4983, 0.0119], ["C", 0.5004, 0.8321, 0.0127], ["C", 0.4995, 0.3346, 0.0134], ["C", 0.6669, 0.6645, 0.0141], ["C", 0.8338, 0.9985, 0.0136], ["C", 0.6661, 0.1667, 0.0139], ["C", 0.8355, 0.5, 0.0133], ["C", 0.0023, 0.8328, 0.0138], ["C", 0.9954, 0.3289, 0.0123], ["Si", 0.1664, 0.6661, 0.0547], ["Si", 0.3327, 0.9992, 0.0543], ["Si", 0.1671, 0.1672, 0.0542], ["Si", 0.3333, 0.4994, 0.0536], ["Si", 0.4999, 0.8326, 0.0541], ["Si", 0.4999, 0.3343, 0.0541], ["Si", 0.6665, 0.6658, 0.0542], ["Si", 0.8334, 0.9997, 0.0544], ["Si", 0.6668, 0.1669, 0.0546], ["Si", 0.8337, 0.5001, 0.0542], ["Si", 0.0005, 0.8332, 0.0543], ["Si", 0.9987, 0.3321, 0.054], ["C", 0.1667, 0.5, 0.0679], ["C", 0.3333, 0.8333, 0.0679], ["C", 0.1667, 1.0, 0.0679], ["C", 0.3333, 0.3333, 0.0679], ["C", 0.5, 0.6667, 0.0679], ["C", 0.5, 0.1667, 0.0679], ["C", 0.6667, 0.5, 0.0679], ["C", 0.8333, 0.8333, 0.0679], ["C", 0.6667, 1.0, 0.0679], ["C", 0.8333, 0.3333, 0.0679], ["C", 0.0, 0.6667, 0.0679], ["C", 0.0, 0.1667, 0.0679], ["Si", 0.1667, 0.5, 0.1088], ["Si", 0.3333, 0.8333, 0.1088], ["Si", 0.1667, 1.0, 0.1088], ["Si", 0.3333, 0.3333, 0.1088], ["Si", 0.5, 0.6667, 0.1088], ["Si", 0.5, 0.1667, 0.1088], ["Si", 0.6667, 0.5, 0.1088], ["Si", 0.8333, 0.8333, 0.1088], ["Si", 0.6667, 1.0, 0.1088], ["Si", 0.8333, 0.3333, 0.1088], ["Si", 0.0, 0.6667, 0.1088], ["Si", 0.0, 0.1667, 0.1088], ["C", 0.1667, 0.6667, 0.1224], ["C", 0.3333, 0.0, 0.1224], ["C", 0.1667, 0.1667, 0.1224], ["C", 0.3333, 0.5, 0.1224], ["C", 0.5, 0.8333, 0.1224], ["C", 0.5, 0.3333, 0.1224], ["C", 0.6667, 0.6667, 0.1224], ["C", 0.8333, 0.0, 0.1224], ["C", 0.6667, 0.1667, 0.1224], ["C", 0.8333, 0.5, 0.1224], ["C", 0.0, 0.8333, 0.1224], ["C", 0.0, 0.3333, 0.1224], ["Si", 0.1667, 0.6667, 0.1632], ["Si", 0.3333, 0.0, 0.1632], ["Si", 0.1667, 0.1667, 0.1632], ["Si", 0.3333, 0.5, 0.1632], ["Si", 0.5, 0.8333, 0.1632], ["Si", 0.5, 0.3333, 0.1632], ["Si", 0.6667, 0.6667, 0.1632], ["Si", 0.8333, 0.0, 0.1632], ["Si", 0.6667, 0.1667, 0.1632], ["Si", 0.8333, 0.5, 0.1632], ["Si", 0.0, 0.8333, 0.1632], ["Si", 0.0, 0.3333, 0.1632], ["C", 1.0, 0.5, 0.1766], ["C", 0.1667, 0.8333, 0.1766], ["C", 0.0, 0.0, 0.1766], ["C", 0.1667, 0.3333, 0.1766], ["C", 0.3333, 0.6667, 0.1766], ["C", 0.3333, 0.1667, 0.1766], ["C", 0.5, 0.5, 0.1766], ["C", 0.6667, 0.8333, 0.1766], ["C", 0.5, 1.0, 0.1766], ["C", 0.6667, 0.3333, 0.1766], ["C", 0.8333, 0.6667, 0.1766], ["C", 0.8333, 0.1667, 0.1766], ["Si", 1.0, 0.5, 0.2175], ["Si", 0.1667, 0.8333, 0.2175], ["Si", 0.0, 0.0, 0.2175], ["Si", 0.1667, 0.3333, 0.2175], ["Si", 0.3333, 0.6667, 0.2175], ["Si", 0.3333, 0.1667, 0.2175], ["Si", 0.5, 0.5, 0.2175], ["Si", 0.6667, 0.8333, 0.2175], ["Si", 0.5, 1.0, 0.2175], ["Si", 0.6667, 0.3333, 0.2175], ["Si", 0.8333, 0.6667, 0.2175], ["Si", 0.8333, 0.1667, 0.2175], ["C", 0.1667, 0.6667, 0.2312], ["C", 0.3333, 0.0, 0.2312], ["C", 0.1667, 0.1667, 0.2312], ["C", 0.3333, 0.5, 0.2312], ["C", 0.5, 0.8333, 0.2312], ["C", 0.5, 0.3333, 0.2312], ["C", 0.6667, 0.6667, 0.2312], ["C", 0.8333, 0.0, 0.2312], ["C", 0.6667, 0.1667, 0.2312], ["C", 0.8333, 0.5, 0.2312], ["C", 0.0, 0.8333, 0.2312], ["C", 0.0, 0.3333, 0.2312], ["H", 0.1667, 0.6667, 0.2543], ["H", 0.3333, 0.0, 0.2543], ["H", 0.1667, 0.1667, 0.2543], ["H", 0.3333, 0.5, 0.2543], ["H", 0.5, 0.8333, 0.2543], ["H", 0.5, 0.3333, 0.2543], ["H", 0.6667, 0.6667, 0.2543], ["H", 0.8333, 0.0, 0.2543], ["H", 0.6667, 0.1667, 0.2543], ["H", 0.8333, 0.5, 0.2543], ["H", 0.0, 0.8333, 0.2543], ["H", 0.0, 0.3333, 0.2543], ["Si", 0.8318, 0.5224, 0.6392], ["O", 0.9564, 0.34, 0.7381], ["Si", 0.1697, 0.6632, 0.9496], ["O", 0.4154, 0.2483, 0.7146], ["Si", 0.3705, 0.7021, 0.6916], ["O", 0.8982, 0.5398, 0.7194], ["O", 0.5978, 0.3908, 0.825], ["O", 0.1628, 0.8105, 0.8405], ["O", 0.1627, 0.65, 0.9158], ["O", 0.384, 0.3707, 0.8657], ["O", 0.7201, 0.681, 0.9172], ["O", 0.9995, 0.9949, 0.6286], ["Mg", 0.0987, 0.8079, 0.8013], ["O", 0.1597, 0.2873, 0.8199], ["O", 0.877, 0.2928, 0.6862], ["Si", 0.6492, 0.0562, 0.9431], ["Si", 0.891, 0.6837, 0.698], ["Mg", 0.5044, 0.6218, 0.7856], ["O", 0.3009, 0.5493, 0.6751], ["Mg", 0.5404, 0.6876, 0.9359], ["O", 0.4969, 0.995, 0.6266], ["O", 0.5729, 0.0144, 0.7766], ["O", 0.5888, 0.9071, 0.9243], ["O", 0.2704, 0.488, 0.7757], ["O", 0.5985, 0.7526, 0.7516], ["Mg", 0.8504, 0.8477, 0.9433], ["O", 0.8274, 0.1834, 0.6293], ["Mg", 0.1512, 0.7384, 0.8802], ["O", 0.8151, 0.3384, 0.7948], ["O", 0.4877, 0.3041, 0.911], ["O", 0.857, 0.6179, 0.8149], ["O", 0.9755, 0.0766, 0.8573], ["Mg", 0.4987, 0.1946, 0.9425], ["Mg", 0.964, 0.1708, 0.7153], ["O", 0.1659, 0.8014, 0.9645], ["O", 0.0899, 0.4926, 0.8164], ["Si", 0.7468, 0.5089, 0.8394], ["O", 0.4528, 0.5058, 0.7225], ["O", 0.6622, 0.34, 0.9655], ["O", 0.1833, 0.2968, 0.7175], ["Mg", 0.815, 0.9163, 0.7724], ["O", 0.7131, 0.8533, 0.6301], ["O", 0.197, 0.177, 0.9068], ["O", 0.3174, 0.1657, 0.6246], ["Mg", 0.3523, 0.9686, 0.8482], ["O", 0.9059, 0.2483, 0.8392], ["O", 0.8844, 0.8142, 0.6725], ["Si", 0.8544, 0.3745, 0.7164], ["O", 0.398, 0.0902, 0.6684], ["O", 0.9148, 0.2359, 0.9004], ["O", 0.7436, 0.6714, 0.7149], ["Mg", 0.0743, 0.9933, 0.884], ["O", 0.1422, 0.3144, 0.9634], ["Mg", 0.8069, 0.1744, 0.7712], ["O", 0.6783, 0.8314, 0.9653], ["O", 0.0078, 0.999, 0.9655], ["Si", 0.8009, 0.1547, 0.6634], ["O", 0.3535, 0.636, 0.6265], ["Si", 0.4702, 0.9944, 0.6608], ["Si", 0.9882, 0.1656, 0.827], ["Mg", 0.781, 0.3179, 0.8938], ["O", 0.0283, 0.5082, 0.9637], ["O", 0.934, 0.8104, 0.7771], ["O", 0.8223, 0.5478, 0.6725], ["O", 0.3093, 0.1077, 0.8676], ["Si", 0.2264, 0.4606, 0.8093], ["O", 0.4802, 0.1903, 0.7641], ["Mg", 0.6456, 0.3609, 0.7838], ["O", 0.5054, 0.7057, 0.8898], ["O", 0.8099, 0.5011, 0.9078], ["O", 0.4775, 0.4861, 0.6274], ["O", 0.6777, 0.3688, 0.6282], ["Mg", 0.587, 0.9314, 0.7369], ["O", 0.8737, 0.0539, 0.672], ["Mg", 0.1714, 0.1617, 0.9472], ["Si", 0.3469, 0.3512, 0.7062], ["Si", 0.3513, 0.2485, 0.89], ["O", 0.3325, 0.1603, 0.9654], ["O", 0.3739, 0.8326, 0.6736], ["O", 0.6987, 0.7541, 0.8045], ["Si", 0.5957, 0.6689, 0.7219], ["O", 0.4441, 0.0061, 0.7238], ["O", 0.187, 0.3561, 0.6281], ["Mg", 0.2285, 0.8364, 0.7281], ["O", 0.6349, 0.0688, 0.6738], ["Mg", 0.4916, 0.5756, 0.8599], ["O", 0.3831, 0.5628, 0.8241], ["O", 0.544, 0.7597, 0.6996], ["Mg", 0.986, 0.3144, 0.9413], ["O", 0.2779, 0.6754, 0.7212], ["O", 0.6807, 0.2704, 0.7257], ["O", 0.8044, 0.0405, 0.741], ["Mg", 0.4728, 0.2928, 0.6493], ["O", 0.9646, 0.5018, 0.6274], ["O", 0.6484, 0.1689, 0.9204], ["Si", 0.9165, 0.3868, 0.8232], ["O", 0.6609, 0.5415, 0.7732], ["O", 0.9059, 0.9829, 0.9083], ["Mg", 0.682, 0.5055, 0.943], ["Mg", 0.3949, 0.2485, 0.834], ["O", 0.8438, 0.4351, 0.8503], ["O", 0.8298, 0.6566, 0.6237], ["Mg", 0.1955, 0.9981, 0.6497], ["Si", 0.3329, 0.4854, 0.6447], ["O", 0.0574, 0.8009, 0.7065], ["Si", 0.5458, 0.8734, 0.8894], ["O", 0.8052, 0.1449, 0.9626], ["O", 0.271, 0.8985, 0.773], ["O", 0.5149, 0.0203, 0.9653], ["Si", 0.7851, 0.6799, 0.7906], ["O", 0.7026, 0.9928, 0.8742], ["O", 0.5134, 0.5186, 0.9627], ["O", 0.362, 0.3638, 0.6711], ["O", 0.4202, 0.0904, 0.8143], ["O", 0.984, 0.7771, 0.89], ["Si", 0.5028, 0.1761, 0.7286], ["Si", 0.8579, 0.9134, 0.6512], ["Si", 0.4315, 0.0324, 0.7823], ["O", 0.3174, 0.6673, 0.9635], ["O", 0.1668, 0.839, 0.6273], ["O", 0.413, 0.8904, 0.8784], ["O", 0.8386, 0.6726, 0.9653], ["Si", 0.8704, 0.0767, 0.8865], ["Mg", 0.1824, 0.4701, 0.7378], ["O", 0.7199, 0.5982, 0.8645], ["Si", 0.8187, 0.6474, 0.8955], ["O", 0.9089, 0.0893, 0.7976]]}, "definitions": "The barrier for holes is the channel's valence edge less the insulator's, and that for electrons is the insulator's conduction edge less the channel's. By our own rule, the glass's valence edge passes over one filled level for every 20 anions, which in oxides usually puts it 0.2 to 0.7 eV under the highest, and with nitrogen can put it further. Its conduction edge passes over up to as many empty levels that are spread over fewer than ten atoms.", "notes_on_the_results": {"known_limit": "Against 12 measured cases on GaN and SiC, ten of this method's conduction edges were within about 0.8 eV, as often high as low. MgO's was about 3 eV too low, and that of an oxide of Al and Ti 1.5 eV too high. So a change in the barrier for electrons between insulators was no better than predicting none. "}, "run_times": ["r²SCAN and HSE06 on the channel's crystal (8 atoms): 8 s on 16 vCPUs (Intel Xeon).", "melt, quench and vibrations of the glass with PET-MAD, 6 runs (120 atoms): 3,242 to 4,259 s each on 4 vCPUs (AMD EPYC).", "r²SCAN relaxation of the glass in the DFT code, 6 runs (120 atoms): 161 to 710 s each on 16 vCPUs (Intel Xeon).", "levels of the glass in the DFT code, once with HSE06 and twice with dielectric-dependent PBE0, 6 runs (120 atoms): 285 to 844 s each on 16 vCPUs (AMD EPYC, Intel Xeon).", "melt and quench of the insulator on the channel with PET-MAD, 10 runs (295 atoms): 718 to 3,267 s each on 16 vCPUs (AMD EPYC, Intel Xeon).", "r²SCAN relaxation of the stack in the DFT code, 10 runs (391 atoms): 131 to 776 s each on 16 vCPUs (AMD EPYC, Intel Xeon)."]}